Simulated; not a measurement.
{"formula": "Mn3Sb2O4I4", "space_group": "Cmce", "property": "magnetic ground state among collinear orders", "method": {"name": "r²SCAN+U+rVV10 (U = 1.7 eV on Mn)", "program": "dft", "known_error": "On oxides and halides with a U in our tests, it told rightly whether a magnet has a net moment or is an antiferromagnet in 158 of 184, missed measured ordered moments by 0.3 μB on average, and gave an order to 10 of 11 that really have none. Its competing phases and elements may have used any of our builds. Put on one zero, their energies agreed within 0.13 meV per atom in nine of ten, but about one magnetic run in fifty ended in another state."}, "notes": ["The moments are spins alone, and a site's is that within a sphere whose radius is about 0.4 of its atom's shortest bond.", "A label such as Mn1 counts that element's sites, in the structure's order.", "The values with spin–orbit coupling rest on a further run, with no atom moved and the spins started along c. All the others leave it out.", "In our tests on oxides, the gap in r²SCAN with a U missed measured ones by 0.5 eV on average, and was about as often too wide as too narrow."], "caution": "Some of these results are doubtful; see the notes after them.", "values": {"magnetic_order": "antiferromagnetic", "kind_of_order_is_decided_in_this_method": true, "net_moment_μB_per_formula_unit": 0.0, "site_moments_μB": {"Mn1": [4.01, -4.01], "Mn2": [4.04, -4.04]}, "with_spin_orbit": {"sizes_of_spin_moments_μB": {"Mn": 4.03}}, "without_it_on_the_same_k_points": {"sizes_of_spin_moments_μB": {"Mn": 4.03}}, "list_of_orders": [{"order": "the ground state's order (spins opposed in all of the Mn2–Mn2 pairs at 3.27 Å, half of the Mn1–Mn2 pairs at 6.17 Å, all of the Mn2–Mn2 pairs at 6.79 Å and none at 7.49 Å)", "energy_meV_per_magnetic_atom": -13.7}, {"order": "spins opposed in all of the Mn2–Mn2 pairs at 3.27 Å, half of the Mn1–Mn2 pairs at 6.17 Å, all of the Mn2–Mn2 pairs at 6.79 Å and all at 7.49 Å", "energy_meV_per_magnetic_atom": -13.6}, {"order": "spins opposed in all of the Mn2–Mn2 pairs at 3.27 Å, half of the Mn1–Mn2 pairs at 6.17 Å, none of the Mn2–Mn2 pairs at 6.79 Å and all at 7.49 Å", "energy_meV_per_magnetic_atom": -13.0}, {"order": "parallel spins", "energy_meV_per_magnetic_atom": 0}]}, "structure": {"cell": {"a": 6.504, "b": 13.604, "c": 14.974}, "sites": [["Mn", "4a", 0, 0, 0], ["Mn", "8e", 0.25, 0.0115, 0.25], ["Sb", "8f", 0, 0.1012, 0.4449], ["O", "8d", 0.3082, 0, 0], ["O", "8f", 0, 0.0378, 0.3281], ["I", "8f", 0, 0.1335, 0.8417], ["I", "8f", 0, 0.1676, 0.1258]], "relaxed_in": "r²SCAN+U+rVV10 (U = 1.7 eV on Mn)", "starting_structure": "a calculated one from the Materials Project"}, "ground_state": {"method": "r²SCAN+U+rVV10", "program": "dft", "energy_above_hull_meV_per_atom": 0}, "notes_on_the_results": {"notes": ["By their coarse meshes of k-points, the list's energies can be several meV off.", "Spins are opposed in all of the Mn2–Mn2 pairs at 3.25 Å and in half of the Mn1–Mn2 pairs at 4.08 Å. The spins form (110) layers 1.5 Å apart, two up and two down.", "This is the lowest state found from 21 collinear starts. The list's distances and energies, per Mn, are from rougher runs with fewer k-points, on the structure relaxed from parallel spins. With the two compared states relaxed and with the full k-points, this state lies 14.3 meV per Mn below parallel spins. The list leaves out further states, from −12.8 up."]}}